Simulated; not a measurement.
{"formula": "La2NIBr2", "space_group": "C2/m", "property": "effective masses", "method": {"name": "r²SCAN+rVV10 without spin–orbit coupling or phonons, as the bare bands' conductivity masses, averaged over each edge's carriers at 300 K", "program": "The DFT code and BoltzTraP2 26.3.1", "known_error": "In our tests against HSE06 with spin–orbit coupling, r²SCAN's mean masses were 8% off for the electrons of 12 semiconductors and 13% off for the holes of nine, which were mostly too light."}, "notes": ["A carrier's mass is the harmonic mean over directions.", "The distance to the next band is the least at one k-point, among the states within 0.1 eV of the edge.", "Spin–orbit coupling on its heavy atoms can change the masses markedly.", "Values are capped at 50 mₑ. A heavier mass is only rough, and the interpolation's noise can make it far too light.", "Coordinates of k are in the reciprocal axes of the conventional cell.", "The remaining notes are on the crystal's structure and ground state.", "The gap of a halide in r²SCAN+rVV10 is typically 25 to 35% too narrow, by our tests."], "caution": "The crystal's structure or ground state is in some doubt; see the notes after the results.", "values": {"electron_mass_mₑ": 2.4, "electron_masses_by_direction_mₑ": {"along b": 1.2, "at 4° from [10−1]": 4.0, "at 20° from [101]": 7.3}, "electron_density_of_states_mass_mₑ": 2.3, "effective_density_of_conduction_states_at_300_K_per_cm3": 8.8e+19, "conduction_bottom_at": "zone-boundary point k = (1, 0, 0)", "distance_to_the_next_conduction_band_eV": 1.2, "hole_mass_mₑ": 2.5, "hole_masses_by_direction_mₑ": {"along b": 0.84, "at 2° from c": "over 50", "at 2° from the normal to the bc plane": "over 50"}, "hole_density_of_states_mass_mₑ": 6.1, "effective_density_of_valence_states_at_300_K_per_cm3": 3.8e+20, "valence_top_at": "zone-boundary point k = (0.5, 0.5, 0)", "distance_to_the_next_valence_band_eV": 0.18}, "structure": {"cell": {"a": 16.91, "b": 4.162, "c": 11.545, "beta": 118}, "sites": [["La", "4i", 0.0881, 0, 0.4542], ["La", "4i", 0.3694, 0, 0.2209], ["N", "4i", 0.0705, 0, 0.6472], ["I", "4i", 0.1486, 0, 0.0176], ["Br", "4i", 0.2698, 0, 0.3841], ["Br", "4i", 0.4432, 0, 0.7537]], "relaxed_in": "r²SCAN+rVV10", "starting_structure": "a calculated one from the Open Quantum Materials Database"}, "ground_state": {"method": "r²SCAN+rVV10", "program": "dft", "energy_above_hull_meV_per_atom": 49, "magnetic_order": "none"}, "notes_on_the_results": {"notes": ["Holes, whose edge lies at the zone-boundary point k = (0.5, 0.5, 0): 0.84 mₑ along b, 80 at 2° from c and 1200 at 2° from the normal to the bc plane, with a harmonic mean of 2.51. Their density-of-states mass, with all bands and valleys, is 6.13 mₑ. At the edge's own wavevector, the next band lies 0.41 eV lower. Among the states within 0.1 eV of the edge, that vertical distance falls to about 0.18 eV.", "The remaining notes are on the crystal's structure and ground state.", "The crystal's strongest bonds, judged by their lengths, formed layers before its relaxation, and now form a three-dimensional network."]}, "run_times": {"this_property": ["r²SCAN+rVV10 single point with band energies, 5 runs (12 atoms, 36 k-points): from 14 s (bands at 51 k-points) to 55 s (bands at 320 k-points) on 16 vCPUs (Intel Xeon), summing to 2.9 min.", "r²SCAN+rVV10 single point with band energies (12 atoms, 36 k-points, bands at 1 k-point): 20 s on 4 vCPUs (Intel Xeon).", "BoltzTraP2, band interpolation and Boltzmann transport (12 atoms, 6 bands, 566 irreducible k-points): 5 s on 4 vCPUs (AMD EPYC).", "Together these used 48 vCPU-minutes."]}}